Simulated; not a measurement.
{"formula": "Ni3V2O8", "space_group": "Cmce", "property": "relaxed structure and ground state", "method": {"name": "optB88-vdW", "program": "VASP 6.6.1", "in_general": "The crystal is relaxed with density functional theory in VASP, a plane-wave PAW code, using optB88-vdW, a nonlocal van der Waals functional, with spin. DFT starts from a learned potential's guess (PET-MAD or PET-OMat) where that lies near the starting structure, and from the starting structure too where the guess goes far. A few collinear magnetic orders are tried wherever a moment survives, and the relaxation keeps the starting symmetry unless such an order lowers it. All this is at 0 K, for perfectly ordered crystals, without zero-point energy, spin–orbit coupling or a Hubbard U. VASP gives the energies, forces and stresses, and our own optimiser moves the atoms and the cell, with the stress corrected for the finite cutoff.", "caveats": ["This functional's exchange is a GGA's, which makes a magnetic insulator's gap far too narrow, or closes it. In our test rev-vdW-DF2 gave NiCl₂ 1.0 eV, where HSE06 gave 4.2."]}, "notes": ["This functional's exchange is a GGA's, which makes a magnetic insulator's gap far too narrow, or closes it. In our test rev-vdW-DF2 gave NiCl₂ 1.0 eV, where HSE06 gave 4.2."], "structure": {"cell": {"a": 5.899, "b": 11.435, "c": 8.216}, "sites": [["Ni", "4a", 0, 0, 0], ["Ni", "8e", 0.25, 0.1303, 0.25], ["V", "8f", 0, 0.1249, 0.6181], ["O", "8f", 0, 0, 0.2459], ["O", "8f", 0, 0.2473, 0.2325], ["O", "16g", 0.2381, 0.1185, 0.4968]], "relaxed_in": "optB88-vdW", "starting_structure": "a measured one from the Crystallography Open Database", "before_relaxation": {"space_group": "Cmce", "cell": {"a": 5.933, "b": 11.385, "c": 8.239}, "sites": [["Ni", "4a", 0, 0, 0], ["Ni", "8e", 0.25, 0.131, 0.25], ["V", "8f", 0, 0.124, 0.62], ["O", "8f", 0, 0.001, 0.241], ["O", "8f", 0, 0.249, 0.233], ["O", "16g", 0.237, 0.121, 0.495]]}}, "values": {"volume_Å3_per_atom": 10.66, "density_g_per_cm3": 4.87, "formation_energy_eV_per_atom": -1.829, "band_gap_eV": 0.95, "least_direct_gap_eV": 0.99, "magnetic_order": "antiferromagnetic", "net_spin_moment_μB_per_formula_unit": 0.0, "largest_atomic_spin_moment_μB": 1.46}, "measured": ["Measured at an unlisted temperature: a = 5.933 Å, b = 11.385 Å and c = 8.239 Å (Isasi, Journal of Alloys and Compounds 322, 89, 2001; COD 1526438). The relaxed volume is 0.4% smaller. In the measured cell, the relaxed fractional coordinates put every atom within 0.05 Å of its measured place."], "notes_on_the_results": {"notes": ["Relaxed Ni₃V₂O₈: space group Cmce, 26 atoms in the primitive cell, 10.66 Å³ per atom, 4.87 g/cm³", "Neighbours: Ni1 has 6 O (2 at 2.02 and 4 at 2.06 Å) [NiO₆ octahedron, angles 83 to 97°]. Ni2 has 6 O (2 at 2.00, 2 at 2.03 and 2 at 2.10 Å) [NiO₆ octahedron, angles 87 to 96°]. V has 4 O (2 at 1.72, 1 at 1.74 and 1 at 1.81 Å) [VO₄ tetrahedron]. O1 has 1 V at 1.81 Å and 3 Ni (1 at 2.02 and 2 at 2.10 Å). O2 has 1 V at 1.74 Å and 2 Ni at 2.00 Å. O3 has 1 V at 1.72 Å and 2 Ni at 2.03 and 2.06 Å. The shortest Ni–Ni distance is 2.93 Å, Ni–V 3.34 Å and V–V 3.45 Å.", "Formation energy: −1.829 eV per atom, from ferromagnetic fcc Ni (space group Fm-3m), bcc V (space group Im-3m) and O₂ molecules.", "Magnetism: undecided, since the lowest states are too close to rank with confidence. One has a net moment of 2.0 μB per formula unit, and the results here are for another, which is antiferromagnetic, with no net moment. Spins are opposed in half of the Ni1–Ni2 pairs at 2.93 Å and in all of the Ni2–Ni2 pairs at 2.95 Å. The moments within atomic spheres, whose radii are about 0.4 of each atom's shortest bond and so grow with it, are Ni1 ±1.46; Ni2 ±1.45; V ±0.03; O1 ±0.04; O3 ±0.07 and 0.00 μB.", "This is the lowest state found from 18 collinear starts. On the structure relaxed from parallel spins, rougher runs with fewer k-points give the states these energies in meV per Ni, by the share of pairs that are opposed: this order (half of Ni1–Ni2 at 2.94 Å, none of Ni2–Ni2 at 4.93 Å, all of Ni1–Ni1 at 5.06 Å and all of Ni2–Ni2 at 5.09 Å), −9.6; half of Ni1–Ni2 at 2.94 Å, none of Ni2–Ni2 at 4.93 Å, none of Ni1–Ni1 at 5.06 Å and all of Ni2–Ni2 at 5.09 Å, −9.5; half of Ni1–Ni2 at 2.94 Å, none of Ni2–Ni2 at 4.93 Å, all of Ni1–Ni1 at 5.06 Å and none of Ni2–Ni2 at 5.09 Å, −8.1; all of Ni1–Ni2 at 2.94 Å, all of Ni2–Ni2 at 4.93 Å, none of Ni1–Ni1 at 5.06 Å and none of Ni2–Ni2 at 5.09 Å, −4.9; parallel, 0. With each relaxed and with the full k-points, this state lies 10.0 meV per Ni below parallel spins. The list leaves out further states, from −6.3 up.", "Band gap (optB88-vdW): 0.95 eV, indirect, from the zone-boundary point k = (0, 1, 0) to the zone-boundary point k = (0, 0, 0.5). The least direct gap is 0.99 eV, at a point near k = (0, 0.47, 0.43). Here k is in the reciprocal axes of the conventional cell."]}, "run_times": {"this_calculation": ["The learned potential PET-OMat, first guess at the structure, which DFT may not use (26 atoms): 10 s on 4 vCPUs (AMD EPYC).", "VASP, optB88-vdW single point, 25 runs: from 89 s (26 atoms, 45 k-points, light settings) to 17 min (52 atoms, 24 k-points, spin-polarised, light settings) on 32 vCPUs, summing to 2.7 h.", "The learned potential PET-OMat, finite-difference Hessian to precondition DFT's relaxation, 4 runs (26 atoms): 18 to 19 s each on 4 vCPUs (AMD EPYC), summing to 74 s.", "VASP, optB88-vdW relaxation, 4 runs (26 atoms, 45 k-points, spin-polarised): from 9.8 min to 15 min (both of those: 4 steps) on 32 vCPUs, summing to 51 min.", "VASP, optB88-vdW single point with band energies (26 atoms, 90 k-points, bands at 380 k-points, spin-polarised): 2.0 h on 32 vCPUs (Intel Xeon).", "Together these used 179 vCPU-hours."]}}